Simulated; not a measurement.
{"formula": "ScPdGe", "space_group": "P-62m", "property": "dilute substitutional solute", "of": {"solute": "P"}, "method": {"name": "r²SCAN supercell, relaxed in a fixed cell and corrected for its strain", "program": "dft", "known_error": "In pure non-magnetic metals, plain r²SCAN missed 22 measured heats of solution by 0.13 eV on average and up to 0.5, 32 changes of volume by 0.6 Å³ and up to 3.8, with transition metals' the worst, and 18 bindings with a vacancy by 0.07 eV and up to 0.2, and all three heats at saturation were 0.3 to 0.7 eV too high; no compound was checked."}, "notes": ["One atom of P took the place of one of Ge or Pd or Sc in a supercell of 54 atoms that repeats every 10.4 Å, and the atoms were relaxed in the fixed cell. Each of four unlike sites was calculated.", "An element's sites are numbered in the order in which the structure lists them."], "caution": "Some of these results are doubtful; see the notes after them.", "values": {"replaces": "Ge", "site": ["Ge", "2d", "1/3", "2/3", 0.5], "heat_of_solution_from_its_element_eV": -2.18, "chemical_potential_of_the_replaced_atom_for_that_heat_from_its_element_eV": -1.11, "heat_of_solution_at_saturation_eV": 0.01, "change_of_volume_Å3_per_solute_atom": -4.0}, "structure": {"cell": {"a": 6.71, "c": 3.945}, "sites": [["Sc", "3f", 0.4231, 0, 0], ["Pd", "3g", 0.7515, 0, 0.5], ["Ge", "1a", 0, 0, 0], ["Ge", "2d", "1/3", "2/3", 0.5]], "relaxed_in": "r²SCAN", "starting_structure": "a calculated one from the Materials Project"}, "ground_state": {"method": "r²SCAN", "program": "dft", "energy_above_hull_meV_per_atom": 0, "magnetic_order": "none"}, "notes_on_the_results": {"notes": ["Its heat of solution on Ge2 is −2.18 eV, counted from black P (space group Cmce; measured enthalpies usually start from red P or else from white P, which lies higher), so dissolving it gives off heat. That is for the growth of the host that favours the solute most, with a chemical potential, counted from the element at 0 K, of −1.11 eV for Ge, in equilibrium with solid ScPd from the Materials Project. The heat would be −1.66 eV on Ge1, 0.34 eV on Pd and 1.34 eV on Sc, in the growth that favours each. So those differences needn't be site preferences. The P prefers the site of Ge2 to that of Pd by 2.64 eV where the host is grown poorest in Ge, the site of Ge2 to that of Pd by 2.02 eV where it is poorest in Pd, and the site of Ge2 to that of Pd by 1.71 eV where it is poorest in Sc. At saturation the heat on Ge2 is 0.01 eV, with chemical potentials, counted from the elements at 0 K, of −1.41 eV for P and −0.32 eV for Ge, in equilibrium with solid ScPdP (structure by analogy). That heat depends on how stable solid ScPdP really is, for which only a predicted structure was used. With little or no cost even then, it may dissolve far beyond the dilute limit, or form a compound that isn't listed.", "With the P on Ge2, relaxing moves the nearest atoms: 3 Pd by 0.08 Å inwards; 6 Sc by 0.03 Å inwards. The P stays on the site, and as nearest neighbours has 3 Pd at 2.49 Å and 6 Sc at 2.78 Å. By the cell's stress and the host's bulk modulus, each atom of P would shrink the crystal by 4.0 Å³, or 23% of a mean atom's volume. This state has no moments, and no run started with one on the solute.", "On Ge1 the P would change the volume by −3.1 Å³, and has 6 Pd at 2.57 Å and 3 Sc at 2.73 Å. On Pd it would change the volume by +1.4 Å³, and has 4 Ge at 2.70 Å, 2 Pd at 2.70 Å and 6 Sc at 3.03 to 3.12 Å. On Sc it would change the volume by −0.4 Å³, ends 0.86 Å off the site, and has 2 Pd at 2.42 Å, 3 Ge at 2.45 to 2.54 Å and 1 Sc at 2.70 Å.", "No site between the atoms was calculated. Each cell was relaxed again after the P had been pushed 0.3 Å off its place, so that no symmetry could hold it. That lowered the cell's energy by 0.08 eV for the lone P on Sc, and the results above are for that form. A lower form may still have been missed. Zero-point motion and the entropy of vibrations are left out.", "The remaining notes are on the crystal's structure and ground state.", "Learned potentials relaxed some other structures of this formula and put them higher, and DFT didn't calculate them, so one may still be lower."]}, "run_times": {"this_property": ["Choice of a supercell: 3 s on 16 vCPUs (AMD EPYC).", "r²SCAN single point, 13 runs: from 40 s (9 atoms, 1,050 k-points) to 4.5 min (54 atoms, 175 k-points) on 16 vCPUs (AMD EPYC), summing to 23 min.", "r²SCAN relaxation in a fixed cell, 13 runs (54 atoms, 3×3×3 k-mesh): from 34 s (4 steps) to 2.2 min (7 steps) on 16 vCPUs (AMD EPYC), summing to 18 min.", "Together these used 11 vCPU-hours.", "Its runs, timed or not, include those on the perfect crystal, but not any shared ones behind its elements' energies and its competing phases."]}}